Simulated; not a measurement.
{"formula": "La4Sb2N2S", "space_group": "C2/m", "property": "plasma frequency and Fermi velocity", "method": {"name": "r²SCAN+rVV10", "program": "The DFT code and BoltzTraP2 26.3.1", "known_error": "In our tests on 28 metals, its plasma frequencies missed the measured ones by 13% in the median and were mostly too high, most of all in the magnets Fe and FeSn, at 1.7 and 2.6 times the measured."}, "notes": ["BoltzTraP2 interpolated the bands from 704 irreducible k-points. The sums over the Fermi surface are at 300 K, without spin–orbit coupling. The plasma frequency is Drude's, unscreened. All electrons are taken to have one mean free path λ, which isn't calculated. Correlations that make electrons heavier are left out."], "caution": "Some of these results are doubtful; see the notes after them.", "values": {"plasma_frequency_eV": 0.81, "rms_fermi_velocity_1e5_m_per_s": 2.53, "resistivity_times_mean_free_path_1e-16_ohm_m2": 203, "lowest_plasma_frequency_eV": 0.48, "highest_plasma_frequency_eV": 0.94, "resistivity_times_mean_free_path_along_best_axis_1e-16_ohm_m2": 151, "resistivity_times_mean_free_path_along_worst_axis_1e-16_ohm_m2": 447}, "structure": {"cell": {"a": 14.98, "b": 4.398, "c": 8.056, "beta": 112.95}, "sites": [["La", "4i", 0.2175, 0, 0.1474], ["La", "4i", 0.4792, 0, 0.2213], ["Sb", "4i", 0.1047, 0, 0.5513], ["N", "4i", 0.3268, 0, 0.005], ["S", "2a", 0, 0, 0]], "relaxed_in": "r²SCAN+rVV10", "starting_structure": "a calculated one from the Alexandria database"}, "ground_state": {"method": "r²SCAN+rVV10", "program": "dft", "energy_above_hull_meV_per_atom": 26, "magnetic_order": "none"}, "notes_on_the_results": {"notes": ["The plasma frequency is 0.94 eV along b, 0.93 at 9° from the normal to the bc plane and 0.48 at 9° from c, with a root mean square of 0.81. On their own k-mesh, these sums have 0.11 states per eV and atom at the Fermi level.", "The resistivity times λ is 151 × 10⁻¹⁶ Ω m² along b, 170 at 3° from the normal to the bc plane and 447 at 3° from c, with a harmonic mean of 203.", "In this method it has few carriers, whose number rests on a slight overlap of the bands, so these figures are only rough.", "The remaining notes are on the crystal's structure and ground state.", "The ground state's bands, in r²SCAN+rVV10, touch or overlap only slightly, and that functional can close a real gap."]}, "run_times": {"this_property": ["r²SCAN+rVV10 single point with band energies, 5 runs (9 atoms, 200 k-points): from 12 s (bands at 320 k-points) to 25 s (bands at 704 k-points) on 16 vCPUs (AMD EPYC), summing to 85 s.", "BoltzTraP2, band interpolation and Boltzmann transport, 3 runs (9 atoms, 3 bands): from 3 s (112 irreducible k-points) to 3 s (704 irreducible k-points) on 4 vCPUs (AMD EPYC), summing to 9 s.", "Together these used 23 vCPU-minutes."]}}